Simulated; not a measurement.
{"formula": "Li2Mn2OF6", "space_group": "P-1", "property": "band gap", "method": {"name": "HSE06, without phonons or spin–orbit coupling", "program": "dft", "known_error": "In our tests on 44 magnetic insulators of 3d metals, HSE06 missed the measured gap, mostly an edge of absorption, by 0.7 eV on average, and was usually too wide."}, "notes": ["The least direct gap is taken within one spin.", "HSE06's band edges were sought on its k-mesh, at points where the ground state's bands lie at or near their edges, and where its own levels pointed to a narrower gap. So a place that symmetry doesn't fix is usually taken from those bands, and is only rough.", "Excitations within a partly filled d shell can absorb light far below this gap.", "Coordinates of k are in the reciprocal axes of the conventional cell.", "The remaining notes are on the crystal's structure and ground state.", "r²SCAN+U can choose the wrong magnetic order, or give one to a crystal that really has none."], "caution": "The crystal's structure or ground state is in some doubt; see the notes after the results.", "values": {"band_gap_eV": 3.52, "gap_type": "indirect", "valence_top_at": "near k = (−0.03, 0.42, 0.19)", "conduction_bottom_at": "near k = (0.5, −0.23, 0.06)", "least_direct_gap_eV": 3.57, "least_direct_gap_at": "zone-boundary point k = (0, 0.5, 0)", "sizes_of_the_largest_moments_within_atomic_spheres_μB": {"Mn": 3.31, "F": 0.1}}, "structure": {"cell": {"a": 5.554, "b": 6.911, "c": 7.248, "alpha": 62.91, "beta": 71.89, "gamma": 79.35}, "sites": [["Li", "2i", 0.1865, 0.1082, 0.2894], ["Li", "2i", 0.2913, 0.6314, 0.5799], ["Mn", "2i", 0.1611, 0.0836, 0.7795], ["Mn", "2i", 0.2777, 0.6369, 0.093], ["O", "2i", 0.0002, 0.8192, 0.998], ["F", "2i", 0.0788, 0.3977, 0.259], ["F", "2i", 0.1875, 0.783, 0.3099], ["F", "2i", 0.2147, 0.9637, 0.5784], ["F", "2i", 0.3396, 0.3316, 0.5934], ["F", "2i", 0.4265, 0.5269, 0.8362], ["F", "2i", 0.4798, 0.8775, 0.8903]], "relaxed_in": "r²SCAN+U (U = 1.7 eV on Mn)", "starting_structure": "a calculated one from the Materials Project"}, "ground_state": {"method": "r²SCAN+U", "program": "dft", "energy_above_hull_meV_per_atom": 23, "band_gap_eV": 1.8, "magnetic_order": "ferromagnetic", "kind_of_order_is_decided_in_this_method": false}, "notes_on_the_results": {"notes": ["Both edges belong to the majority spin.", "The remaining notes are on the crystal's structure and ground state.", "Learned potentials relaxed some other structures of this formula and put them higher, and DFT didn't calculate them, so one may still be lower.", "The magnetic order is undecided, since the lowest states are too close to rank with confidence."]}, "run_times": {"this_property": ["HSE06 single point with band energies (22 atoms, 36 k-points, bands at 8 k-points, spin-polarised): 45 s on 16 vCPUs (AMD EPYC)."]}}